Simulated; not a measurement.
{"formula": "SrLaTi2O6", "space_group": "I-42m", "property": "magnetic moments under pressure", "method": {"name": "r²SCAN+U (U = 1.4 eV on Ti), from cells of slightly less and more volume with the shape and atoms relaxed, at 0 K", "program": "dft", "known_error": "In our tests of r²SCAN on three strongly magnetic metals, the net moment's fall with pressure was within 12% of the measured one in two of them, but three times too small in YFe₂, and in 29 crystals whose d ln m/d ln V was 1 or more, another meta-GGA found no magnetic order in half, and typically differed by a factor of two in the rest."}, "notes": ["The remaining notes are on the crystal's structure and ground state.", "r²SCAN+U can choose the wrong magnetic order, or give one to a crystal that really has none.", "A U can give moments to a compound with one d electron that really has none, as it does the metal SrVO₃, and VO₂, whose ions really pair."], "caution": "Some of these results are doubtful; see the notes after them.", "values": {"log_moment_slope_with_log_volume": 0.48, "hydrostatic_bulk_modulus_GPa": 190}, "structure": {"cell": {"a": 5.526, "c": 7.934}, "sites": [["Sr", "2a", 0, 0, 0], ["La", "2b", 0, 0, 0.5], ["Ti", "4d", 0, 0.5, 0.25], ["O", "4c", 0, 0.5, 0], ["O", "8i", 0.207, 0.207, 0.2554]], "relaxed_in": "r²SCAN+U (U = 1.4 eV on Ti)", "starting_structure": "a calculated one, made by putting other elements into a structure from the Materials Project or the Crystallography Open Database and relaxing it with the learned potential PET-OMat"}, "ground_state": {"method": "r²SCAN+U", "program": "dft", "energy_above_hull_meV_per_atom": 11, "magnetic_order": "ferromagnetic"}, "notes_on_the_results": {"notes": ["With 2% less and more volume (steps of 0.02 in ln V), and the shape and atoms relaxed, in the same magnetic order, the pressure changes by +3.97 and −3.64 GPa, which is a bulk modulus of 190 GPa. Each 1% of volume changes a by 0.37% and c by 0.26%.", "The integral of the spin density's size, which is 0.13 μB per atom, changes by −0.93% when squeezed and by +0.99% when stretched, so d ln m/d ln V is 0.48. The net moment doesn't change.", "Its elastic constants didn't settle whether the structure is mechanically stable, and these results are for it with its symmetry kept.", "The remaining notes are on the crystal's structure and ground state.", "Another structure of this formula, one built by analogy with a form of SrPrMn₂O₆, in space group Pc, lies 7 meV per atom below the crystal.", "The Ti ions lie on a symmetry axis and, by a rough count from the net moment, may have their d level partly filled, and no run started from a Jahn–Teller distortion that alternates from ion to ion. So r²SCAN+U could have missed a gap that needs such a distortion, or an order of the orbitals or charges.", "The crystal comes out as a metal with its U, which suits insulators: a U favours moments, and an order of charges or orbitals that would open a gap can be missed."]}, "run_times": {"this_property": ["r²SCAN+U relaxation in a fixed cell, 7 runs (10 atoms, 9×9×9 k-mesh, spin-polarised): from 18 s (1 step) to 37 s (3 steps) on 16 vCPUs (AMD EPYC), summing to 3.0 min."]}}